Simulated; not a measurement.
{"formula": "Y4Cu2AuSb8", "space_group": "I-42m", "property": "optical response and colour of a metal", "method": {"name": "r²SCAN", "program": "dft", "known_error": "In our tests on 21 metals, its reflectance near 633 nm missed the measured one by 4 percentage points in the median, but by 19 to 28 in copper, TiN and AuAl₂, and in an earlier test by 38 in VN."}, "notes": ["The spectrum is that of independent particles, without local fields or spin–orbit coupling. The free electrons' damping isn't calculated, but taken as 0.1 eV. The transitions between bands are smeared by 0.1 eV, and their lifetimes, which would smooth peaks and dips, are left out.", "A reflectance is a flat surface's at normal incidence, and the colour is that of its mirror reflection in daylight. They and ε are means over polarisations. The film is free-standing and has that mean ε, and the sunlight is AM1.5G. The sphere is far smaller than the wavelength, and a value for a range is a mean over photon energy. The dip is the lowest clear local minimum from 390 to 750 nm, and its place is only rough.", "The lowest plasmon is taken as the first energy at which ε₁ rises through zero with an ε₂ under 2, or under 5 if that zero is sharp. The strongest peak of energy loss can lie far higher. Over 8 eV ε₁ often grazes zero, so the plasmon can be many eV wide, and another zero could have counted. Its energy hasn't been tested against measurement."], "structure": {"cell": {"a": 6.107, "c": 19.701}, "sites": [["Y", "8i", 0.2413, 0.2413, 0.1243], ["Cu", "4c", 0, 0.5, 0], ["Au", "2a", 0, 0, 0], ["Sb", "4d", 0, 0.5, 0.25], ["Sb", "4e", 0, 0, 0.2505], ["Sb", "8i", 0.2339, 0.2339, 0.4226]], "relaxed_in": "r²SCAN", "starting_structure": "a calculated one, made by putting other elements into a structure from the Materials Project or the Crystallography Open Database and relaxing it with the learned potential PET-OMat"}, "values": {"unscreened_plasma_energy_of_free_electrons_eV": 4.81, "least_unscreened_plasma_energy_over_polarisations_eV": 2.75, "polarisation_of_plasmon_and_onset": "across c", "lowest_plasmon_eV": 14.99, "interband_onset_eV": null, "reflectance_percent": {"450 nm": 50, "550 nm": 49, "633 nm": 48, "650 nm": 48}, "permittivity_at_633_nm": {"ε1": 3.7, "ε2": 15}, "dip_in_reflectance": {"wavelength_nm": 720, "reflectance_percent": 47}, "interband_ε2": {"0.5 eV": 29, "0.75 eV": 25, "1 eV": 21, "1.25 eV": 15, "1.5 eV": 13, "2 eV": 15, "3 eV": 16, "5 eV": 7.8}, "colour_CIELAB": {"L*": 75, "a*": 0, "b*": -1, "C*": 1}, "sunlight_absorbed_by_an_opaque_piece_percent": 43, "daylight_through_a_10_nm_film_percent": 27, "width_of_hyperbolic_range_eV": 0.0, "absorption_of_a_small_sphere_in_water_um2_per_um3": {"400 to 700 nm": 14, "700 to 1350 nm": 7.0}, "mean_interband_ε2_from_800_to_2500_nm": 19}, "ground_state": {"method": "r²SCAN", "program": "dft", "energy_above_hull_meV_per_atom": 37, "magnetic_order": "none"}, "notes_on_the_results": {"notes": ["The free electrons' plasma energy is 4.81 eV (5.6 across c and 2.7 along c). The plasmon is given for light polarised across c, where the crystal conducts best. That polarisation's ε₁ first rises through zero at 1.96 eV, but with an ε₂ of 15 that is too damped to count as a plasmon. The lowest zero that is sharp, or has little loss, is the plasmon at 14.99 eV.", "Up to 8 eV, the mean ε₂ of the transitions between bands has a local peak of 17 at 2.8 eV. For light polarised across c, the ε₂ of the transitions between bands is already over 1 at 0.3 eV, the lowest energy that is looked at, so no onset is given. A clear window, in which it stays under 1 just above the plasmon, is looked for only where the plasmon lies under 5 eV.", "At 633 nm, depending on the polarisation, it reflects 49% across c and 45% along c, a contrast of 4 points.", "The absorption of a small sphere of it in water has no strong, clear peak between 0.5 and 5 eV, but rises to 67 μm² per μm³ by 5 eV. The sphere's plasmon needs ε₁ near −3.5 and a small ε₂.", "From 0.58 eV to 1.96 eV, ε₁ is negative for one polarisation and positive for another, and that is the widest of several such stretches. But to count as hyperbolic it has to be larger in size than ε₂ in both, and no such range is 0.05 eV wide. Within that stretch it comes nearest at 1.49 eV, where ε is −6.8 + 13i across c and 7.2 + 14i along c."]}, "run_times": {"this_property": ["r²SCAN single point with independent-particle optics (15 atoms, 147 k-points, 234 bands, k·p interpolation between the k-points): 4.3 min on 4 vCPUs (Intel Xeon)."]}}